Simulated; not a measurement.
{"formula": "BaNi2Ge2", "space_group": "C2/m", "property": "relaxed structure and formation energy", "method": {"name": "r²SCAN", "program": "dft", "known_error": "On alloys and other crystals with few anions or none in our tests, it missed measured formation enthalpies by 0.05 eV per atom and volumes by 1.5% on average. Its competing phases and elements may have used any of our builds. Put on one zero, their energies agreed within 0.13 meV per atom in nine of ten, but about one magnetic run in fifty ended in another state."}, "notes": ["A learned potential took the relaxation's first steps, and DFT finished it. No distortion of lower symmetry was looked for, except any that an order of spins or orbitals brings, so the crystal may be unstable against one.", "The hull is built from a list of measured and predicted phases of these elements, in the same method. Most of those were relaxed by a learned potential and then loosely by DFT, which in a few left the potential's cell as it was.", "In our tests the cohesive energies of 22 transition metals missed by 0.4 eV per atom on average, and a compound carries its elements' errors in proportion.", "The states at the Fermi level are averaged over about 0.1 eV.", "The formation energy is relative to bcc Ba, ferromagnetic fcc Ni and diamond Ge."], "structure": {"cell": {"a": 5.531, "b": 6.527, "c": 6.13, "beta": 111.83}, "sites": [["Ba", "2a", 0, 0, 0], ["Ni", "4h", 0, 0.2035, 0.5], ["Ge", "4i", 0.3668, 0, 0.6485]], "relaxed_in": "r²SCAN", "before_relaxation": {"source": "a calculated one from the Alexandria database", "space_group": "C2/m", "cell": {"a": 5.617, "b": 6.597, "c": 6.135, "beta": 112.43}, "sites": [["Ba", "2a", 0, 0, 0], ["Ni", "4h", 0, 0.2045, 0.5], ["Ge", "4i", 0.3674, 0, 0.6517]]}}, "values": {"formation_energy_eV_per_atom": -0.519, "energy_above_hull_meV_per_atom": 0, "cohesive_energy_eV_per_atom": 4.34, "band_gap_eV": 0.0, "states_at_fermi_level_per_eV_per_atom": 0.37, "unenhanced_sommerfeld_coefficient_mJ_per_K2_per_mol_of_atoms": 0.87, "density_g_per_cm3": 6.47, "volume_Å3_per_atom": 20.54, "magnetic_order": "none", "dimensions_of_bonding": 3, "is_polar": false, "nearest_neighbours_Å": {"Ni–Ge": 2.31, "Ba–Ni": 3.34}, "neighbours": {"Ba": "4 Ni at 3.34 Å and 10 Ge at 3.36 to 3.83 Å [4 more Ni at 3.81 Å]", "Ni": "4 Ge (2 at 2.31 and 2 at 2.37 Å), 3 Ni (1 at 2.66 and 2 at 2.83 Å) and 2 Ba at 3.34 Å", "Ge": "4 Ni (2 at 2.31 and 2 at 2.37 Å), 1 Ge at 2.74 Å and 5 Ba at 3.36 to 3.83 Å [3 more Ge at 3.73 to 3.78 Å]"}, "lowest_mixture_of_other_formulas": [{"formula": "Ba2Ni5Ge4", "space_group": "C2/m", "share_of_atoms": 0.88, "formation_energy_eV_per_atom": -0.473, "structure_is_from": "the Materials Project"}, {"formula": "BaGe2", "space_group": "Pnma", "share_of_atoms": 0.12, "formation_energy_eV_per_atom": -0.631, "structure_is_from": "the Materials Project"}], "energy_above_that_mixture_meV_per_atom": -27}, "notes_on_the_results": {"notes": ["Another structure of this formula, one built by analogy with a form of BaNi₂Si₂, in space group Cmcm, lies 3 meV per atom below the crystal, which counts as a tie, and has nearly the same volume.", "No lower state came from starting with parallel spins."]}, "run_times": {"relaxation_and_ground_state": ["The learned potential PET-OMat, first guess at the structure, which DFT may not use (5 atoms): 10 s on 4 vCPUs (AMD EPYC).", "r²SCAN single point, 5 runs (5 atoms): from 13 s (324 k-points, light settings) to 36 s (896 k-points) on 4 vCPUs (Intel Xeon), summing to 1.9 min.", "r²SCAN relaxation, 2 runs (5 atoms): 13 s (384 k-points, 5 steps) and 23 s (896 k-points, 4 steps) on 16 vCPUs (Intel Xeon).", "r²SCAN single point with band energies (5 atoms, 432 k-points, bands at 572 k-points): 12 s on 16 vCPUs (Intel Xeon).", "Together these used 21 vCPU-minutes."]}}